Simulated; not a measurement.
{"formula": "In7Te10", "space_group": "R32", "property": "dielectric response", "method": {"name": "r²SCAN perturbation theory for the field, and r²SCAN+rVV10 finite displacements for the vibrations, at 0 K", "program": "dft", "known_error": "In our tests against measurements, in r²SCAN, electronic permittivities of main-group and closed-shell compounds were typically 4% too high (65 crystals), and static ones under 20 were 4% off (85, mostly measured at room temperature)."}, "notes": ["In our tests on crystals that have gaps under 1.5 eV and no Pb or Bi, the electronic permittivity was up to 40% off.", "The indices and the reflectance, at normal incidence, hold well below the gap and above the vibrations, and the polarisability is by Clausius and Mossotti's relation. A single permittivity is a mean over directions, and the single index and the reflectance follow from the mean electronic permittivity. The principal indices are listed lowest first, and the birefringence is their spread.", "Tensors have x along a and y in the plane of a and b, and a Born tensor is that of the atom at its site's listed position, with a row for each direction of the field. An element's sites are numbered in the structure's order.", "The listed frequencies are harmonic, at Γ and transverse, with each degenerate set given once. Stability away from Γ wasn't calculated.", "The static permittivity is for a cell that keeps its shape, so it leaves out any part from a piezoelectric strain.", "The values leave out spin–orbit coupling.", "The remaining notes are on the crystal's structure and ground state.", "The gap in r²SCAN+rVV10 is typically 20 to 30% too narrow, by our tests.", "With spin–orbit coupling a gap in r²SCAN+rVV10 is usually too narrow, so it needn't be nearer the real one than the gap without."], "caution": "Some of these results are doubtful; see the notes after them.", "structure": {"cell": {"a": 14.998, "c": 19.016}, "sites": [["In", "6c", 0, 0, 0.073], ["In", "18f", -0.001, 0.5789, 0.2512], ["In", "18f", 0.0833, 0.8884, 0.2699], ["Te", "6c", 0, 0, 0.3362], ["Te", "9d", 0.402, 0, 0], ["Te", "9e", 0.8366, 0, 0.5], ["Te", "18f", 0.0297, 0.5642, 0.398], ["Te", "18f", 0.0444, 0.1933, 0.1299]], "relaxed_in": "r²SCAN+rVV10", "starting_structure": "a measured one from the Crystallography Open Database"}, "values": {"static_permittivity": 12.1, "electronic_permittivity": 8.42, "ionic_permittivity": 3.65, "refractive_index": 2.9, "principal_refractive_indices": [2.865, 2.865, 2.976], "birefringence": 0.111, "reflectance_below_the_gap": 0.238, "electronic_polarisability_Å3_per_formula_unit": 105, "static_permittivity_tensor": [[11.2, 0, 0], [0, 11.2, 0], [0, 0, 13.8]], "electronic_permittivity_tensor": [[8.21, 0, 0], [0, 8.21, 0], [0, 0, 8.86]], "born_charges_e": [{"site": "In1", "mean": 1.99, "tensor": [[2.01, 0.88, 0], [-0.88, 2.01, 0], [0, 0, 1.94]]}, {"site": "In2", "mean": 2.6, "tensor": [[1.96, 0.29, 0.36], [-0.09, 2.77, 0.5], [-0.51, 0.32, 3.08]]}, {"site": "In3", "mean": 2.71, "tensor": [[2.76, -0.36, 0.27], [-0.46, 2.52, 0.1], [0.1, -0.38, 2.85]]}, {"site": "Te1", "mean": -1.99, "tensor": [[-2.48, -0.12, 0], [0.12, -2.48, 0], [0, 0, -1.03]]}, {"site": "Te2", "mean": -1.69, "tensor": [[-1.43, 0, 0], [0, -2.13, -1.03], [0, -0.94, -1.51]]}, {"site": "Te3", "mean": -1.33, "tensor": [[-1.09, 0, 0], [0, -1.18, 0.4], [0, 0.67, -1.72]]}, {"site": "Te4", "mean": -1.87, "tensor": [[-2.21, -0.14, -0.26], [-0.09, -1.31, -0.27], [0.07, -0.38, -2.08]]}, {"site": "Te5", "mean": -1.93, "tensor": [[-1.15, -0.65, 0.16], [-0.36, -2.12, -0.26], [0.05, -0.37, -2.53]]}], "infrared_active_frequencies_cm-1": [24, 27, 33, 36, 37, 37, 38, 40, 41, 44, 46, 47, 49, 52, 52, 53, 57, 62, 64, 65, 66, 68, 78, 110, 115, 116, 119, 120, 125, 128, 133, 141, 141, 146, 150, 152, 153, 154, 155, 158, 160, 161, 162, 168, 175, 180, 188, 191, 192, 194], "permittivity_that_each_adds": [0.48, 0.16, 0.0, 0.06, 0.09, 0.03, 0.03, 0.09, 0.02, 0.0, 0.06, 0.01, 0.0, 0.0, 0.0, 0.0, 0.07, 0.09, 0.01, 0.0, 0.0, 0.0, 0.01, 0.01, 0.0, 0.03, 0.02, 0.02, 0.0, 0.14, 0.01, 0.24, 0.42, 0.38, 0.06, 0.2, 0.19, 0.06, 0.0, 0.17, 0.02, 0.0, 0.0, 0.05, 0.15, 0.02, 0.05, 0.02, 0.01, 0.12], "other_optical_frequencies_cm-1": [28, 43, 53, 58, 71, 77, 102, 118, 129, 135, 143, 156, 170, 184, 192, 198], "highest_polar_longitudinal_frequency_cm-1": 198}, "ground_state": {"method": "r²SCAN+rVV10", "program": "dft", "energy_above_hull_meV_per_atom": 0, "magnetic_order": "none"}, "notes_on_the_results": {"notes": ["The least direct gap is only 1.37 eV in r²SCAN, whose gaps are usually too narrow, so the electronic permittivity and the figures that follow from it may be too large. In our tests r²SCAN's ε∞ was 7% above measurement in GaAs, but 29% in Cu₂O, whose band edge has d states.", "Of the 3.65 that the ions add to the mean permittivity, 0.48 comes from the vibration at 24 cm⁻¹ (kinetic energy 95% Te), 0.42 from that at 141 cm⁻¹ (52% Te and 48% In) and 0.38 from that at 146 cm⁻¹ (53% Te and 47% In). The polar vibrations' mean frequency, weighted by what each adds and taken over inverse squares, is 50 cm⁻¹.", "The lowest optical vibration's kinetic energy is 95% Te, and the highest one's 64% In and 36% Te.", "The remaining notes are on the crystal's structure and ground state.", "The ground state's band edges weren't searched for again with spin–orbit coupling, so its gap with that may be too wide."]}, "run_times": {"this_property": ["r²SCAN+rVV10 finite-difference Γ-point phonons with their ground state (34 atoms, 3×3×3 k-mesh): 16 min on 16 vCPUs (AMD EPYC).", "r²SCAN DFPT permittivity and Born charges with their ground state (34 atoms, 3×3×3 k-mesh, further k-points of its own for the field's response): 5.3 min on 16 vCPUs (AMD EPYC).", "Together these used 5.7 vCPU-hours."]}}